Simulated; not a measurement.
{"formula": "Rb2CuCl4", "space_group": "P4/mmm", "property": "effective masses", "method": {"name": "r²SCAN+rVV10 without spin–orbit coupling or phonons, as the bare bands' conductivity masses, averaged over each edge's carriers at 300 K", "program": "The DFT code and BoltzTraP2 26.3.1"}, "notes": ["A carrier's mass is the harmonic mean over directions.", "The distance to the next band is the least at one k-point, among the states within 0.1 eV of the edge.", "The moments are held in their order, which a real crystal may have lost at 300 K. Another order, even of nearly the same energy, can halve or double a heavy mass.", "Values are capped at 50 mₑ. A heavier mass is only rough, and the interpolation's noise can make it far too light.", "The remaining notes are on the crystal's structure and ground state.", "Without a U, the gap in r²SCAN+rVV10 of a compound with moments on an open d shell can be several times too narrow.", "r²SCAN+rVV10 can choose the wrong magnetic order, or give one to a crystal that really has none."], "caution": "Some of these results are doubtful; see the notes after them.", "values": {"electron_mass_mₑ": "over 50", "electron_masses_by_direction_mₑ": {"in the ab plane": "over 50", "along c": "over 50"}, "electron_density_of_states_mass_mₑ": 24, "effective_density_of_conduction_states_at_300_K_per_cm3": 3e+21, "distance_to_the_next_conduction_band_of_its_spin_eV": 2.77, "hole_mass_mₑ": 12, "hole_masses_by_direction_mₑ": {"in the ab plane": 7.8, "along c": "over 50"}, "hole_density_of_states_mass_mₑ": 13, "effective_density_of_valence_states_at_300_K_per_cm3": 1.1e+21, "distance_to_the_next_valence_band_of_its_spin_eV": 0.53}, "structure": {"cell": {"a": 7.245, "c": 4.21}, "sites": [["Rb", "2e", 0, 0.5, 0.5], ["Cu", "1a", 0, 0, 0], ["Cl", "4j", 0.222, 0.222, 0]], "relaxed_in": "r²SCAN+rVV10", "starting_structure": "a calculated one from the Alexandria database"}, "ground_state": {"method": "r²SCAN+rVV10", "program": "dft", "energy_above_hull_meV_per_atom": 29, "magnetic_order": "antiferromagnetic"}, "notes_on_the_results": {"notes": ["Electrons: 57 mₑ in the ab plane and 23000 along c, with a harmonic mean of 86. Their density-of-states mass, with all bands and valleys, is 24.1 mₑ. At the edge's own wavevector, the next band of its spin lies 3.76 eV higher. Among the states within 0.1 eV of the edge, that vertical distance falls to about 2.77 eV.", "Holes: 7.79 mₑ in the ab plane and 4100 along c, with a harmonic mean of 11.7. Their density-of-states mass, with all bands and valleys, is 12.7 mₑ. At the edge's own wavevector, the next band of its spin lies 0.85 eV lower. Among the states within 0.1 eV of the edge, that vertical distance falls to about 0.53 eV.", "The gap of these bands, 1.33 eV, is well under HSE06's, 2.97, but HSE06 can overstate the gaps of such compounds, so either may be the nearer.", "The magnetic cell is twice as large as the crystal's primitive cell. That folds the bands, so the next band can be the same one, brought from another wavevector.", "The remaining notes are on the crystal's structure and ground state.", "The crystal lies 29 meV per atom above another structure of this formula, a measured one (COD 1528214) in space group Cmce."], "on_the_method": {"known_error": "We have no test on magnets or on bands as narrow as its electrons' and holes', whose masses depend strongly on the functional, and whose real carriers often hop as small polarons."}}, "run_times": {"this_property": ["r²SCAN+rVV10 single point with band energies, 4 runs (14 atoms, 96 k-points, spin-polarised): from 20 s (bands at 18 k-points) to 57 s (bands at 320 k-points) on 16 vCPUs (Intel Xeon), summing to 2.5 min.", "BoltzTraP2, band interpolation and Boltzmann transport (14 atoms, 4 bands, 79 irreducible k-points): 2 s on 4 vCPUs (AMD EPYC).", "Together these used 40 vCPU-minutes."]}}